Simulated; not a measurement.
{"formula": "Pt3Al", "space_group": "Pm-3m", "property": "phonon-limited electrical resistivity", "method": {"name": "An attempt at harmonic phonons and their coupling to the electrons by linear response in r²SCAN, without spin–orbit coupling, and then at the Boltzmann equation, whose result our own script scales to the converged plasma energy", "program": "dft", "known_error": "In our tests, several metals that have been made had an imaginary phonon in PBEsol, and of the 48 that didn't, three had one in r²SCAN."}, "notes": ["The DFT code relaxed the crystal again in r²SCAN, where its volume is the same. Linear response gave its harmonic phonons and their coupling to the electrons, on a mesh that stands for a supercell 12 Å wide. The electrons' smearing of 0.4 eV, with which the phonons were calculated, can hide a weak charge-density wave. For the sums over the Fermi surface, the phonons and their coupling were interpolated onto a much denser mesh.", "Spin–orbit coupling is left out, which may matter with Pt.", "The remaining notes are on the crystal's structure and ground state.", "A real form can lie above another if it is made at high pressure or temperature. DFT can also misrank two forms, as r²SCAN puts rutile above anatase, and hcp Co above bcc."], "caution": "Some of these results are doubtful; see the notes after them.", "values": {"resistivity_300K_microohm_cm": null}, "structure": {"cell": {"a": 3.889}, "sites": [["Pt", "3c", 0, 0.5, 0.5], ["Al", "1a", 0, 0, 0]], "relaxed_in": "r²SCAN", "starting_structure": "a calculated one from the Materials Project"}, "ground_state": {"method": "r²SCAN", "program": "dft", "energy_above_hull_meV_per_atom": 17, "magnetic_order": "none"}, "notes_on_the_results": {"notes": ["No value is given. In r²SCAN it has an imaginary harmonic phonon, of 4.0i meV at q = (0.5, 0.5, 0.5) in the reciprocal axes of the cell that is given. The crystal may distort, or be held by its atoms' own motion, or the functional may be wrong. A mode this small can also come from too few k-points. Over the three modes of that frequency, Pt has 100% of the atoms' mean square displacement. Of the mean square motion between Pt and its nearest neighbours (Pt and Al), 10% is along the bonds and the rest across them. There were 2 runs, in which the phonons' mesh, the k-points and the Fermi surface's mesh stood for supercells of the following widths. At 12, 35 and 101 Å, some phonons came out imaginary between the calculated wavevectors, and λ was 0.74. At 13, 40 and 121 Å, a calculated phonon was imaginary, at 4.0i meV. The last run that gave numbers is the one at 12, 35 and 101 Å.", "The run's numbers follow all the same. They may be far off.", "By the Boltzmann equation, phonons give a perfect crystal 38.6 μΩ cm at 300 K.", "Carriers, in r²SCAN: a plasma energy of 4.80 eV, 0.69 states per eV per atom at the Fermi level, and a root mean square speed of 0.43 × 10⁶ m/s.", "Scattering: λ = 0.74, and λ_tr = 0.79 with each collision counted by how much it turns the current. Half of λ_tr comes from phonons under 8.5 meV. The lifetime, by Drude's formula, is 5.51 fs.", "In μΩ cm, the resistivity is 1207 λ_tr over the square of the plasma energy in eV, times 0.98 for how fully 300 K excites the phonons, and times 0.95 for the rest: the current favours the states that scatter least, and the bands change within kT of the Fermi level. With only the temperature and the phonons' excitation changed, as in Ziman's formula, it rises by 0.344% per K at 300 K, and falls to 8.20 μΩ cm at 77 K, where that formula errs high. Half of the resistivity at 77 K comes from phonons under 7.5 meV.", "The mean free path, weighted by the current, is 2.79 nm. That is so short that a real crystal's resistivity would begin to saturate, below this value. A square wire 8 nm wide along an edge of the cubic cell would have 49.0 μΩ cm, if its walls scatter every electron diffusely. Wires in other directions may differ: in our two tests on cubic metals, they gave up to 7% more in NiAl, and about twice as much in ReO₃.", "By Drude's formula, the resistivity is scaled from the plasma energy on the Fermi surface's mesh to the converged one. The mean free path isn't scaled, and its change with the mesh isn't given. With an eighth of the points on the mesh for the Fermi surface, the resistivity comes out 2% lower, and the wire's differs by 1%. The full mesh's density of states is within 3% of the converged one. These numbers are from the run at 12, 35 and 101 Å. The phonons were calculated directly at none of the wavevectors that would double the primitive cell, so an instability there could be missed. The usual correction of the interpolated phonons, from a finer mesh of k-points, couldn't be had, so they are interpolated plainly, which can put λ a fifth or more off.", "The remaining notes are on the crystal's structure and ground state.", "The crystal lies 17 meV per atom above another structure of this formula, one from the Materials Project in space group P4/mbm."]}, "run_times": {"this_property": ["r²SCAN single point (4 atoms, 256 k-points): 2 s on 4 vCPUs (Intel Xeon 6975P-C).", "r²SCAN relaxation, 2 runs (4 atoms): 8 s (686 k-points, 4 steps) and 8 s (3,456 k-points, 2 steps) on 4 vCPUs (AMD EPYC).", "r²SCAN DFPT electron–phonon coupling with its ground state, Boltzmann resistivity and Eliashberg equations (4 atoms, 9×9×9 k-mesh, 3×3×3 q-mesh, 26×26×26 fine k- and q-mesh): 3.9 min on 16 vCPUs (Intel Xeon).", "r²SCAN DFPT electron–phonon coupling with its ground state, Boltzmann resistivity and Eliashberg equations, stopped early after an imaginary phonon (4 atoms, 864 k-points, 32-point q-mesh): 95 s on 16 vCPUs (Intel Xeon).", "Together these used 88 vCPU-minutes."]}}